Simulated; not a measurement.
{"formula": "Ta5Nb4Au", "space_group": "P4/mmm", "property": "Mössbauer parameters", "of": {"nucleus": "197Au"}, "method": {"name": "r²SCAN", "program": "dft", "known_error": "Those of linear gold(I) were 11 to 38% too small, and those of square-planar gold(III) up to 1.9 mm/s off, most of all where the measured one is near zero."}, "notes": ["Spin–orbit coupling is left out, which can move the gradients at and beside Ta and Au. In our tests it moved some heavy elements' by next to nothing, and Bi's in Bi₂Se₃ by over half.", "The line was fitted to shifts from −1.47 to +2.45 mm/s, so one outside that range may be further off."], "values": {"sites": {"Au": {"isomer_shift_mm_per_s": null, "quadrupole_splitting_mm_per_s": -2.05, "Vzz_1e21_V_per_m2": -19.3, "asymmetry": 0, "Vzz_axis": "along c (towards a neighbouring Nb)"}}}, "structure": {"cell": {"a": 3.331, "c": 16.17}, "sites": [["Ta", "1a", 0, 0, 0], ["Ta", "2g", 0, 0, 0.2044], ["Ta", "2g", 0, 0, 0.3975], ["Nb", "2h", 0.5, 0.5, 0.1002], ["Nb", "2h", 0.5, 0.5, 0.3039], ["Au", "1d", 0.5, 0.5, 0.5]], "relaxed_in": "r²SCAN", "starting_structure": "a calculated one from the Alexandria database"}, "ground_state": {"method": "r²SCAN", "program": "dft", "energy_above_hull_meV_per_atom": 48, "magnetic_order": "none"}, "notes_on_the_results": {"notes": ["The parameters are for atoms at rest. Velocities are for the γ ray of 77.3 keV. The splitting has the sign of eQVzz, for the ground level's tabulated quadrupole moment Q of +547 mb (Stone, IAEA, INDC(NDS)-0833, 2021).", "At Au the isomer shift comes out as +5.09 mm/s.", "By Löwdin's projections in the DFT code, Au's d orbitals hold 9.46 electrons, and dxy + dx²−y² − (dxz + dyz)/2 − dz² is +0.04, with z along the axis of Vzz. These counts move charge from anions to cations, so they compare only between sites with like neighbours, and to about 0.03 electron. A positive imbalance makes Vzz more positive, but uneven p orbitals, which aren't counted, often outweigh it.", "The isomer shift is against a source in Pt, from the density at the nucleus by a straight line that is fitted to the measured shifts of 12 sites. It misses those by nearly a fifth of their range, so the shift isn't given as a value."]}, "run_times": {"this_property": ["r²SCAN single point with electric field gradients (10 atoms, 2,312 k-points): 2.1 min on 4 vCPUs (Intel Xeon).", "r²SCAN single point with electric field gradients on a coarser k-mesh as a check (10 atoms, 1,024 k-points): 41 s on 4 vCPUs (Intel Xeon).", "r²SCAN single point (10 atoms, 484 k-points): 19 s on 4 vCPUs (AMD EPYC).", "Together these used 12 vCPU-minutes."]}}